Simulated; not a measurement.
{"formula": "MnMoO4", "space_group": "C2/m", "property": "relaxed structure and ground state", "method": {"name": "r²SCAN+U (U = 1.7 eV on Mn and 2.7 eV on Mo)", "program": "dft", "in_general": "The crystal is relaxed with density functional theory in a plane-wave PAW code, using r²SCAN+U, with spin. That is r²SCAN, a meta-GGA functional, with Dudarev's U of 1.4 eV on Ti, 1 eV on V, 1 eV on Cr, 1.7 eV on Mn, 2.5 eV on Fe, 2.3 eV on Co, 2.4 eV on Ni, 2.7 eV on Mo and 3 eV on W. DFT starts from a learned potential's guess (PET-MAD or PET-OMat) where that lies near the starting structure, and from the starting structure too where the guess goes far. A few collinear magnetic orders are tried wherever a moment survives, and the relaxation keeps the starting symmetry unless such an order, or an order of the orbitals, lowers it. All this is at 0 K, for perfectly ordered crystals, without zero-point energy, spin–orbit coupling or long-range dispersion forces. Each U acts on the metal's d orbitals, made orthogonal to its neighbours' orbitals. Shinagawa et al. fitted the values to oxides' enthalpies and cathodes' voltages (2026, arXiv:2611.35542), and we refitted V's and Fe's to measured enthalpies, since theirs act on other orbitals and are too strong on these. With a U the d electrons can settle in several states. So where a magnetic ion's electrons have a choice of orbitals, or a magnet has little or no gap, the DFT code searches for the lowest state within the cell. Where its orbitals have less symmetry than the crystal, the atoms are free to follow. Bonding puts some charge into orbitals that are formally empty, most often under 0.4 of an electron for each orbital and spin, but up to about 0.75 in those that point at the anions around trivalent or tetravalent Mn or Ni. So a d shell's printed occupations add up to more than its ion's count, by about 0.3 for a divalent ion in an oxide, 1 for a trivalent one, 2 for a tetravalent one, and 2 to 4.5 where it is formally empty.", "caveats": ["The reference energies of O₂, F₂, Cl₂ and each metal with a U, and most values of U, were fitted to measured formation enthalpies, which may have included this crystal's."]}, "values": {"volume_Å3_per_atom": 14.38, "density_g_per_cm3": 4.14, "formation_energy_eV_per_atom": -2.05, "band_gap_eV": 2.66, "least_direct_gap_eV": 2.66, "magnetic_order": "antiferromagnetic", "net_spin_moment_μB_per_formula_unit": 0.0, "largest_atomic_spin_moment_μB": 4.16}, "structure": {"cell": {"a": 10.531, "b": 9.528, "c": 7.174, "beta": 106.48}, "sites": [["Mn", "4g", 0, 0.1835, 0], ["Mn", "4i", 0.2058, 0, 0.3628], ["Mo", "4h", 0, 0.2501, 0.5], ["Mo", "4i", 0.2696, 0, 0.9057], ["O", "4i", 0.1424, 0, 0.0367], ["O", "4i", 0.1995, 0, 0.652], ["O", "8j", 0.0419, 0.1531, 0.3094], ["O", "8j", 0.1361, 0.348, 0.03], ["O", "8j", 0.1378, 0.3539, 0.6073]], "relaxed_in": "r²SCAN+U (U = 1.7 eV on Mn and 2.7 eV on Mo)", "starting_structure": "a measured one from the Crystallography Open Database", "before_relaxation": {"space_group": "C2/m", "cell": {"a": 10.469, "b": 9.516, "c": 7.143, "beta": 106.28}, "sites": [["Mn", "4g", 0, 0.183, 0], ["Mn", "4i", 0.2047, 0, 0.3613], ["Mo", "4h", 0, 0.2516, 0.5], ["Mo", "4i", 0.2707, 0, 0.905], ["O", "4i", 0.1413, 0, 0.0365], ["O", "4i", 0.2029, 0, 0.6534], ["O", "8j", 0.0416, 0.1545, 0.3096], ["O", "8j", 0.1355, 0.3496, 0.0302], ["O", "8j", 0.1369, 0.3548, 0.6083]]}}, "measured": ["Measured at an unlisted temperature: a = 10.469 Å, b = 9.516 Å, c = 7.143 Å and β = 106.28° (Abrahams and Reddy, Journal of Chemical Physics 43, 2533, 1965; COD 1527061). The relaxed volume is 1.1% larger. In the measured cell, the relaxed fractional coordinates put every atom within 0.04 Å of its measured place."], "notes_on_the_results": {"notes": ["Relaxed MnMoO₄: space group C2/m, 24 atoms in the primitive cell, 14.38 Å³ per atom, 4.14 g/cm³", "Neighbours: Mn1 and Mn2 have 6 O at 2.09 to 2.27 Å [MnO₆ octahedron, angles 79 to 99°]. Mo1 and Mo2 have 4 O at 1.74 to 1.84 Å [MoO₄ tetrahedron, angles 106 to 118°]. O1 has 1 Mo at 1.84 Å and 3 Mn (1 at 2.24 and 2 at 2.27 Å). O2, O4 and O5 have 1 Mo at 1.74 to 1.76 Å and 1 Mn at 2.09 to 2.12 Å (Mo–O–Mn 155 to 166°). O3 has 1 Mo at 1.81 Å and 2 Mn at 2.16 and 2.21 Å. The shortest Mn–Mn distance is 3.37 Å and Mn–Mo 3.53 Å.", "Formation energy: −2.050 eV per atom, from Mn's fitted energy, Mo's fitted energy and O₂'s fitted energy.", "Magnetism: antiferromagnetic, with no net moment. Spins are parallel out to 5.14 Å, and opposed in all of the Mn2–Mn2 pairs at 5.24 Å and in all of the Mn1–Mn1 pairs at 5.42 Å. The moments within atomic spheres, whose radii are about 0.4 of each atom's shortest bond and so grow with it, are Mn1 ±4.16, Mn2 ±4.16, Mo2 ±0.03 μB.", "This is the lowest state found from 22 collinear starts. On the structure relaxed from parallel spins, rougher runs with fewer k-points give the states these energies in meV per Mn, by the share of pairs that are opposed: this order (none of Mn1–Mn2 at 3.37 Å, none of Mn2–Mn2 at 5.14 Å and all at 5.24 Å), −4.0; none of Mn1–Mn2 at 3.37 Å, half of Mn2–Mn2 at 5.14 Å and all at 5.24 Å, −3.4; none of Mn1–Mn2 at 3.37 Å, all of Mn2–Mn2 at 5.14 Å and none at 5.24 Å, −3.3; all of Mn1–Mn2 at 3.37 Å, none of Mn2–Mn2 at 5.14 Å and all at 5.24 Å, −0.1; parallel, 0. With the full k-points, and relaxed only where that promised a gain, this state lies 4.0 meV per Mn below parallel spins. Relaxing this order promised next to no gain, so its structure is the one to which the parallel start relaxed. The list leaves out further states, from −3.1 up.", "Occupations of the d shells' natural orbitals, out of 1 for each spin, with U = 1.7 eV on Mn and 2.7 eV on Mo: Mn1, majority 0.99 × 3, 0.98, 0.97 and minority 0.09, 0.08, 0.03 × 2, 0.02; Mn2, majority 0.99 × 3, 0.97 × 2 and minority 0.09, 0.08, 0.03 × 2, 0.02; Mo1, 0.41, 0.40, 0.39 × 2, 0.38 in both spins; Mo2, majority 0.42 × 2, 0.40, 0.39 × 2 and minority 0.40 × 2, 0.39 × 2, 0.38.", "Band gap (r²SCAN+U): 2.66 eV, direct. That is in the zone of the magnetic cell, which is twice as large as the crystal's primitive cell and folds its bands."]}, "run_times": {"this_calculation": ["The learned potential PET-OMat, first guess at the structure, which DFT may not use (24 atoms): 8 s on 4 vCPUs (AMD EPYC).", "r²SCAN+U single point, 4 runs (24 atoms, spin-polarised): from 7 s (32 k-points) to 36 s (144 k-points) on 16 vCPUs (AMD EPYC), summing to 82 s.", "r²SCAN+U single point, 25 runs (spin-polarised, light settings): from 11 s (24 atoms, 18 k-points) to 80 s (48 atoms, 12 k-points) on 4 vCPUs, summing to 12 min.", "r²SCAN+U single point, 2 runs (48 atoms, spin-polarised): 3 s (12 k-points, light settings) and 4 s (72 k-points) on one H100 GPU.", "r²SCAN+U relaxation (24 atoms, 32 k-points, spin-polarised, 6 steps): 15 s on 16 vCPUs (AMD EPYC).", "r²SCAN+U single point with band energies, 2 runs (48 atoms, 72 k-points, spin-polarised): 64 s (bands at 26 k-points) and 80 s (bands at 51 k-points) on 16 vCPUs (AMD EPYC).", "Together these used 1.9 vCPU-hours and 7 s of an H100."]}}